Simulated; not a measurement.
{"formula": "Y2NiPt4Al3", "space_group": "P-4m2", "property": "orbital make-up of the electronic states", "method": {"name": "r²SCAN, with Löwdin's projections of the states", "program": "our DFT code", "known_error": "In our tests on 61 crystals, our DFT code and VASP agreed within 0.05 eV on a centre and 1 point on a share nine times in ten, but another choice of orbitals often changes a share by 10 to 60% of itself, and typically moves a centre by 0.1 eV, or by 0.3 for an early metal's d and 0.7 for a metal's p."}, "notes": ["Our DFT code projects the states on free atoms' orbitals, made orthogonal by Löwdin's method, and our own script averages over energy, so counts and shares are approximate.", "A shell's centre is the mean energy of the middle 80% of its filled states, over all its element's atoms, and its marks are the means around their 10% and 90% points. Its count includes its share of the bonds, so a formally empty shell has one too.", "Energies are from the Fermi level, and states are counted down to −12 eV, or −17 for Y 4d and Al 3p. A shell may have gaps between its marks, so its centre is a mean and needn't be a level. Weight in a distant band can pull a mark far out, and the centre too.", "Densities of states are of both spins, and are converged to about 5%, except beside narrow peaks and in dips. Those at the Fermi level are averaged over about 0.1 eV, so beside a steep edge they take in its tail.", "The rest of the states lies in shells that aren't named, such as most elements' outer s, or in no orbital, as between the atoms. Most metals' empty p shells aren't projected on, so their neighbours' counts and shares take in part of that weight.", "The d shell of Y is wide enough to take in part of the neighbours' states, so its weight in the filled states and at the Fermi level can be too high.", "These states are calculated without spin–orbit coupling, which would split Pt 5d."], "structure": {"cell": {"a": 4.051, "c": 10.81}, "sites": [["Y", "2g", 0, 0.5, 0.2401], ["Ni", "1a", 0, 0, 0], ["Pt", "1c", 0.5, 0.5, 0.5], ["Pt", "1d", 0, 0, 0.5], ["Pt", "2g", 0, 0.5, 0.8587], ["Al", "1b", 0.5, 0.5, 0], ["Al", "2g", 0, 0.5, 0.6328]], "relaxed_in": "r²SCAN", "starting_structure": "a calculated one from the Alexandria database"}, "values": {"filled_shells": {"Y 4d": {"electrons_per_atom": 2.0, "centre_eV": -2.85, "lower_mark_eV": -6.3, "upper_mark_eV": -0.3}, "Ni 3d": {"electrons_per_atom": 8.9, "centre_eV": -1.41, "lower_mark_eV": -3.7, "upper_mark_eV": -0.5}, "Pt 5d": {"electrons_per_atom": 9.0, "centre_eV": -4.04, "lower_mark_eV": -5.7, "upper_mark_eV": -2.2}, "Al 3p": {"electrons_per_atom": 2.3, "centre_eV": -3.64, "lower_mark_eV": -6.6, "upper_mark_eV": -0.7}}, "states_at_the_fermi_level_per_eV_per_atom": 0.5, "mean_states_per_eV_per_atom_in_ranges_from_the_fermi_level": {"−1.5 to 0 eV": 0.8, "−0.3 to 0 eV": 0.56, "0 to 0.3 eV": 0.45, "0 to 1.5 eV": 0.53}, "shares_at_the_fermi_level_percent": {"Y 4d": 26, "Al 3p": 24, "Ni 3d": 18, "Pt 5d": 16, "the rest": 16}, "states_at_the_fermi_level_per_eV_per_atom_of_its_element": {"Y 4d": 0.64, "Ni 3d": 0.9, "Pt 5d": 0.2, "Al 3p": 0.39}}, "ground_state": {"method": "r²SCAN", "program": "our DFT code", "energy_above_hull_meV_per_atom": 88, "magnetic_order": "none"}, "notes_on_the_results": {"notes": ["Within 1.5 eV of the Fermi level the density of states, per eV and atom and averaged over about 0.1 eV, is highest (1.67) at −1.15 eV. It stays above half of that from −1.43 to −0.98 eV. Within 1.5 eV of the Fermi level it is lowest (0.45) at +0.15 eV."]}, "run_times": {"this_property": ["Our DFT code, r²SCAN single point with density of states (10 atoms, 324 k-points, 1,536-point k-mesh for the density of states): 20 s on 16 vCPUs (AMD EPYC)."]}}